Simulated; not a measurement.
{"formula": "YScNi10", "space_group": "Pmmm", "property": "electric field gradients and quadrupole couplings", "method": {"name": "r²SCAN", "program": "our DFT code", "known_error": "In our tests on 74 crystals, none a known magnet or with a U, 83 quadrupole couplings lay typically 10% from the measured ones, but small ones can be far off, and in four salts with nearly degenerate d orbitals Fe's Mössbauer splittings were mostly 1.6 to 3 times too large."}, "notes": ["The gradients are for atoms at rest. Vzz is the tensor's principal value of largest size. A coupling is the size of eQVzz/h, for the isotope's tabulated quadrupole moment Q (Stone, IAEA, INDC(NDS)-0833, 2021). A site's number counts its element's sites in the structure's order.", "The gradients are those of the magnetic state, whose order, uneven filling of the orbitals or slight distortion can give a site a gradient or an asymmetry that the structure's symmetry forbids. Where it makes a site's atoms differ, the largest is given. An NQR line leaves out the hyperfine field of that order, which would split it.", "The remaining notes are on the crystal's structure and ground state.", "r²SCAN can give a metal moments that are too large, or that the real one lacks, and can choose the wrong order."], "caution": "Some of these results are doubtful; see the notes after them.", "values": {"sites": {"Y": {"Vzz_1e21_V_per_m2": 6.72, "asymmetry": 0.07}, "Sc": {"Vzz_1e21_V_per_m2": 3.99, "asymmetry": 0.03, "Vzz_axis": "along a", "isotope": "45Sc", "quadrupole_coupling_size_MHz": 21.3, "highest_NQR_line_MHz": 4.55}, "Ni1": {"Vzz_1e21_V_per_m2": 1.14, "asymmetry": 0.67, "isotope": "61Ni", "quadrupole_coupling_size_MHz": 4.47, "highest_NQR_line_MHz": 2.4}, "Ni2": {"Vzz_1e21_V_per_m2": -1.48, "asymmetry": 0.94, "isotope": "61Ni", "quadrupole_coupling_size_MHz": 5.79, "highest_NQR_line_MHz": 3.29}, "Ni3": {"Vzz_1e21_V_per_m2": 1.1, "asymmetry": 0.27, "isotope": "61Ni", "quadrupole_coupling_size_MHz": 4.32, "highest_NQR_line_MHz": 2.19}, "Ni4": {"Vzz_1e21_V_per_m2": 0.65, "asymmetry": 0.88, "isotope": "61Ni", "quadrupole_coupling_size_MHz": 2.56, "highest_NQR_line_MHz": 1.44}, "Ni5": {"Vzz_1e21_V_per_m2": 1.25, "asymmetry": 0.83, "isotope": "61Ni", "quadrupole_coupling_size_MHz": 4.91, "highest_NQR_line_MHz": 2.73}}}, "structure": {"cell": {"a": 3.916, "b": 4.77, "c": 8.27}, "sites": [["Y", "1a", 0, 0, 0], ["Sc", "1g", 0, 0.5, 0.5], ["Ni", "1d", 0.5, 0, 0.5], ["Ni", "1f", 0.5, 0.5, 0], ["Ni", "2q", 0, 0, 0.3402], ["Ni", "2r", 0, 0.5, 0.1753], ["Ni", "4v", 0.5, 0.2516, 0.2541]], "relaxed_in": "r²SCAN", "starting_structure": "a calculated one from the Alexandria database"}, "ground_state": {"method": "r²SCAN", "program": "our DFT code", "energy_above_hull_meV_per_atom": 8, "magnetic_order": "ferromagnetic"}, "notes_on_the_results": {"notes": ["The gradient at Ni1, Ni2, Ni3, Ni4 and Ni5 is less sure than the known error says. In our repeats of gradients over 0.3 × 10²¹ V/m² that passed our other checks, our DFT code's and VASP's sizes differed by over a quarter at 17 of 48 sites of Ni and 12 of 44 of Ir, against 4% of all others.", "At Y, Ni1, Ni2, Ni3, Ni4 and Ni5, a coarser mesh of k-points may change the gradient by up to a quarter, or by 0.04 × 10²¹ V/m² where it is small.", "Where the asymmetry is near 1, Vzz's sign and axis say little."]}, "run_times": {"this_property": ["Our DFT code, r²SCAN single point with electric field gradients, 2 runs (12 atoms, spin-polarised): 43 s (576 k-points) and 90 s (1,200 k-points) on 16 vCPUs (AMD EPYC)."]}}